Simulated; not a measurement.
{"material": "amorphous Ga₂Sn₂O₇ on monolayer WSe₂", "family": "amorphous insulators on monolayer channels", "design": {"channel": "WSe2", "host": "Ga", "guest": "Sn", "share": 0.5, "nitrogen": 0}, "what": "one periodic stack of amorphous Ga₂Sn₂O₇ and monolayer WSe₂, with two interfaces", "formula": "Ga24Sn24W12H8O88Se24", "method": "A stack is periodic, with one perfect trigonal prismatic sheet of 12 formula units between the two faces of a film of the insulator. The film was melted and quenched alone by the learned potential PET-MAD, with every mass set to 25 u, and four hydrogens on each face, which extra anions balance (two H₂O in an oxide). Restraints kept it within 21 Å, the anions apart, and each hydrogen on an anion near its face. That potential, with D3's dispersion, laid the sheet on the film and set the stack's height. Then r²SCAN+rVV10 relaxed its atoms for up to about eight steps at Γ, and r²SCAN at one other k-point lined up the sheet and the film's middle by the potentials at their atoms. The insulator's edges are medians over 6 cells of the glass alone, which PET-MAD quenched and r²SCAN relaxed. They are from PBE0 with 1/ε∞ of exact exchange, in one snapshot of PET-MAD's zero-point and 300 K vibrations. The sheet is cut from the 2H crystal, as r²SCAN+rVV10 relaxes that. Its edges are the free sheet's in HSE06, each moved as spin–orbit coupling moves r²SCAN's. The code is our DFT code, but for the crystal, the spin–orbit shifts and the glass's ε∞, which are VASP's.", "check_against_measurements": {"summary": "This method failed its check, against 20 barriers for holes by photoemission on MoS₂ and WS₂ of one or more layers. A change of insulator was 1.31 eV off (root mean square), where 0.5 was allowed and predicting no change gives 1.28. The values were 1.0 eV off, and the worst, one each of TiO₂ and ZnO, 2.5 eV. Three changes of channel on silica were 0.95 eV off, against 0.57. Six conduction edges by internal photoemission were from 0.4 eV too low to 1.4 eV too high. These figures are from before hydrogen was tethered to the anions in the melt. The channel's gap, which the barrier for electrons subtracts, is unchecked, as are the density, the permittivity and the bonds.", "properties": {}}, "caveats": ["The barriers rest on the dipoles of the film's faces, which the potential and the assumed amount of hydrogen set, and the standard errors leave that out. The potential feels no long-range field, and nothing keeps a film unpolarised. So a stack's barriers are for the film's middle, between faces whose own can differ by 2 eV. An insulator that is grown on a sheet may meet it quite differently, and its screening of the sheet's gap isn't included.", "A stack has a gap if r²SCAN gives it over 0.3 eV at its one k-point. The others are averaged in, and the mean is unsound if they are the majority.", "By our own rule, a cell is partly crystallised if its cations' strongest Bragg peak is over half a perfect crystal's. Glassy ones have 0.15 to 0.4 of it, and some lie between.", "The hybrid's gaps of these glasses can miss those of real films by about 2 eV either way. Silica's is 9.9 eV against a measured 8.9 (Afanas'ev and Stesmans, 2000).", "The quick quench leaves defects in some films, such as molecules of water, or silicon with under four anions."], "this_stack": {"electron_barrier_ev": -2.311, "hole_barrier_ev": 3.925, "r2scan_gap_at_one_k_point_ev": 0.124}, "mean_of_all_stacks": {"electron_barrier_ev": -1.832, "hole_barrier_ev": 3.447, "percent_with_a_gap": 56.25}, "partly_crystallised": false, "strongest_bragg_peak_of_the_cations": 0.197, "closest_pair_across_without_hydrogen": {"atoms": "Se–O", "angstrom": 2.81}, "hydrogens_on_no_anion": 0, "oxygens_with_two_or_more_hydrogens": 0, "quench_ps": 15.0, "structure_from_learned_potential": {"lattice_angstrom": [[11.424, 0.0, 0.0], [-5.712, 9.894, 0.0], [0.0, 0.0, 25.646]], "sites_fractional": [["W", 0.1751, 0.655, 0.0658], ["Se", 0.8425, 0.3237, 0.001], ["Se", 0.841, 0.3227, 0.1305], ["W", 0.3422, 0.9892, 0.0647], ["Se", 0.0086, 0.6557, 0.0009], ["Se", 0.008, 0.6571, 0.13], ["W", 0.1745, 0.1564, 0.0644], ["Se", 0.8407, 0.8228, 0.9993], ["Se", 0.8401, 0.8234, 0.1289], ["W", 0.3429, 0.49, 0.0664], ["Se", 0.0077, 0.1568, 0.9999], ["Se", 0.0067, 0.1544, 0.1291], ["W", 0.508, 0.8233, 0.0652], ["Se", 0.1775, 0.4883, 0.0023], ["Se", 0.1747, 0.4887, 0.1315], ["W", 0.5092, 0.323, 0.0647], ["Se", 0.1744, 0.989, 0.9999], ["Se", 0.1742, 0.9885, 0.1284], ["W", 0.6744, 0.6568, 0.0646], ["Se", 0.3425, 0.3242, 0.0003], ["Se", 0.3429, 0.322, 0.1294], ["W", 0.8398, 0.9891, 0.0643], ["Se", 0.507, 0.6559, 0.0003], ["Se", 0.5096, 0.6581, 0.1305], ["W", 0.6742, 0.1562, 0.0654], ["Se", 0.3404, 0.8208, 0.0001], ["Se", 0.3414, 0.8236, 0.1301], ["W", 0.8417, 0.49, 0.0654], ["Se", 0.5086, 0.156, 0.9999], ["Se", 0.507, 0.1557, 0.1298], ["W", 0.0061, 0.8219, 0.0647], ["Se", 0.6758, 0.4902, 0.0], ["Se", 0.6746, 0.4902, 0.1297], ["W", 0.0085, 0.3228, 0.0658], ["Se", 0.6733, 0.99, 0.0], ["Se", 0.6752, 0.9903, 0.1303], ["O", 0.3416, 0.3491, 0.4825], ["O", 0.6942, 0.4256, 0.5702], ["O", 0.8599, 0.9679, 0.3628], ["O", 0.8236, 0.7685, 0.6265], ["O", 0.4098, 0.0917, 0.7318], ["O", 0.1744, 0.624, 0.7033], ["Sn", 0.3388, 0.4422, 0.7997], ["Ga", 0.6075, 0.6699, 0.751], ["O", 0.0524, 0.846, 0.3374], ["O", 0.3419, 0.2552, 0.6613], ["Ga", 0.6266, 0.8859, 0.5028], ["O", 0.6608, 0.394, 0.6888], ["O", 0.134, 0.828, 0.6338], ["O", 0.3674, 0.7865, 0.8476], ["Ga", 0.1915, 0.2593, 0.2867], ["O", 0.912, 0.5397, 0.7374], ["Sn", 0.0054, 0.8514, 0.5854], ["O", 0.3114, 0.2636, 0.7861], ["O", 0.122, 0.5882, 0.5933], ["O", 0.5907, 0.9065, 0.363], ["O", 0.92, 0.2582, 0.4163], ["O", 0.4743, 0.2158, 0.47], ["O", 0.9028, 0.5878, 0.6426], ["O", 0.1554, 0.1264, 0.5106], ["O", 0.3975, 0.9584, 0.437], ["O", 0.3843, 0.24, 0.3749], ["Ga", 0.1396, 0.1872, 0.6497], ["O", 0.7786, 0.5228, 0.4669], ["Sn", 0.4167, 0.5427, 0.4652], ["Sn", 0.8995, 0.4911, 0.5755], ["O", 0.4386, 0.2856, 0.5617], ["O", 0.8156, 0.9645, 0.8904], ["Ga", 0.428, 0.9156, 0.3668], ["O", 0.0789, 0.6306, 0.8122], ["Sn", 0.0858, 0.6967, 0.3689], ["O", 0.3616, 0.6009, 0.6165], ["O", 0.6316, 0.6389, 0.3503], ["O", 0.4581, 0.0572, 0.3249], ["Sn", 0.5886, 0.4054, 0.5027], ["Sn", 0.551, 0.6446, 0.5972], ["Sn", 0.7655, 0.0938, 0.3762], ["O", 0.3922, 0.8544, 0.6379], ["O", 0.1185, 0.5346, 0.4091], ["O", 0.7638, 0.6696, 0.7337], ["O", 0.981, 0.8383, 0.2269], ["Ga", 0.5127, 0.8722, 0.8071], ["Sn", 0.7692, 0.1934, 0.8149], ["O", 0.2697, 0.7526, 0.5061], ["Sn", 0.5033, 0.0276, 0.6885], ["O", 0.1333, 0.0937, 0.3205], ["Sn", 0.1162, 0.3631, 0.3863], ["O", 0.0516, 0.2631, 0.6814], ["Sn", 0.2234, 0.6023, 0.8552], ["O", 0.9075, 0.3229, 0.752], ["O", 0.7155, 0.2422, 0.5081], ["O", 0.0683, 0.7237, 0.4479], ["Ga", 0.2783, 0.2725, 0.5471], ["O", 0.9569, 0.677, 0.5446], ["O", 0.7469, 0.0475, 0.6379], ["O", 0.2044, 0.9245, 0.5412], ["O", 0.4173, 0.5883, 0.7394], ["O", 0.9011, 0.5589, 0.3538], ["O", 0.9352, 0.875, 0.8014], ["O", 0.0474, 0.8023, 0.7323], ["O", 0.161, 0.1487, 0.2273], ["O", 0.875, 0.3048, 0.8746], ["O", 0.1611, 0.9829, 0.4273], ["O", 0.8559, 0.9574, 0.7026], ["Ga", 0.8129, 0.9283, 0.8219], ["Sn", 0.6887, 0.8092, 0.3954], ["O", 0.1873, 0.3215, 0.5912], ["O", 0.8313, 0.7519, 0.4203], ["Ga", 0.0576, 0.5042, 0.7581], ["Ga", 0.0565, 0.6867, 0.6832], ["O", 0.6587, 0.8304, 0.5671], ["Ga", 0.2039, 0.4872, 0.5787], ["O", 0.8548, 0.3195, 0.611], ["Ga", 0.5526, 0.1056, 0.4705], ["Ga", 0.9799, 0.059, 0.5303], ["Sn", 0.7467, 0.5574, 0.3891], ["O", 0.9211, 0.8745, 0.5182], ["O", 0.5278, 0.3198, 0.8917], ["O", 0.3282, 0.4785, 0.393], ["O", 0.0931, 0.5479, 0.9132], ["Sn", 0.2499, 0.7972, 0.5805], ["Sn", 0.4624, 0.4394, 0.3508], ["O", 0.882, 0.1462, 0.5313], ["Sn", 0.6397, 0.4368, 0.8354], ["Sn", 0.714, 0.1478, 0.5785], ["O", 0.17, 0.4623, 0.7943], ["Sn", 0.5316, 0.319, 0.6289], ["O", 0.6225, 0.3967, 0.3433], ["O", 0.8116, 0.597, 0.8517], ["O", 0.5555, 0.4895, 0.4313], ["Ga", 0.7584, 0.8899, 0.6401], ["O", 0.5365, 0.7397, 0.4548], ["O", 0.3011, 0.9811, 0.2424], ["Sn", 0.1356, 0.9624, 0.2707], ["O", 0.745, 0.9738, 0.4486], ["O", 0.9827, 0.4483, 0.5103], ["Sn", 0.8706, 0.1454, 0.7077], ["O", 0.6389, 0.8099, 0.7963], ["O", 0.34, 0.517, 0.8691], ["O", 0.0883, 0.328, 0.3115], ["Ga", 0.7551, 0.5954, 0.6684], ["O", 0.5545, 0.1465, 0.6232], ["O", 0.4661, 0.8673, 0.7349], ["Ga", 0.0321, 0.9887, 0.377], ["O", 0.7968, 0.1743, 0.3067], ["Sn", 0.9353, 0.6851, 0.7926], ["Ga", 0.8819, 0.2743, 0.4838], ["O", 0.6438, 0.1679, 0.4054], ["O", 0.0241, 0.0381, 0.6025], ["O", 0.5796, 0.5199, 0.6401], ["O", 0.1337, 0.0735, 0.7062], ["Ga", 0.536, 0.2127, 0.3607], ["O", 0.8614, 0.0924, 0.7871], ["O", 0.5884, 0.7532, 0.6688], ["O", 0.6901, 0.149, 0.7219], ["Ga", 0.3123, 0.1742, 0.7278], ["Ga", 0.7661, 0.3541, 0.7278], ["O", 0.3679, 0.3906, 0.2843], ["O", 0.6918, 0.3198, 0.7966], ["O", 0.2496, 0.5145, 0.5067], ["O", 0.5467, 0.5161, 0.7982], ["O", 0.5357, 0.5537, 0.5293], ["Ga", 0.9051, 0.7165, 0.4802], ["Sn", 0.38, 0.7005, 0.6874], ["O", 0.5636, 0.9963, 0.5286], ["O", 0.6082, 0.0345, 0.8392], ["Ga", 0.1389, 0.586, 0.4782], ["O", 0.1159, 0.1919, 0.4099], ["Ga", 0.2285, 0.8868, 0.4708], ["Ga", 0.9869, 0.9271, 0.7319], ["O", 0.2707, 0.7674, 0.3476], ["Sn", 0.2745, 0.1805, 0.4401], ["H", 0.238, 0.1914, 0.2042], ["H", 0.3688, 0.0117, 0.2714], ["H", 0.8937, 0.2334, 0.3017], ["H", 0.9152, 0.7704, 0.2499], ["H", 0.4721, 0.23, 0.8777], ["H", 0.732, 0.9621, 0.8987], ["H", 0.0049, 0.4958, 0.897], ["H", 0.921, 0.2639, 0.8916]]}, "structure_after_r2scan": {"lattice_angstrom": [[11.424, 0.0, 0.0], [-5.712, 9.894, 0.0], [0.0, 0.0, 25.646]], "sites_fractional": [["W", 0.1578, 0.6013, 0.0673], ["Se", 0.8258, 0.2701, 0.0022], ["Se", 0.8245, 0.2682, 0.1323], ["W", 0.3264, 0.9363, 0.0662], ["Se", 0.9909, 0.6031, 0.0031], ["Se", 0.9918, 0.6035, 0.1327], ["W", 0.158, 0.1019, 0.0661], ["Se", 0.8249, 0.7688, 0.0009], ["Se", 0.8221, 0.7677, 0.1312], ["W", 0.3258, 0.4368, 0.0665], ["Se", 0.992, 0.1029, 0.0012], ["Se", 0.9911, 0.1006, 0.1316], ["W", 0.4906, 0.7685, 0.0665], ["Se", 0.1582, 0.4347, 0.0023], ["Se", 0.1588, 0.4348, 0.1325], ["W", 0.4932, 0.2686, 0.0655], ["Se", 0.1578, 0.9347, 0.0013], ["Se", 0.1597, 0.9364, 0.1311], ["W", 0.6574, 0.6016, 0.066], ["Se", 0.3254, 0.2697, 0.0009], ["Se", 0.3278, 0.2697, 0.1296], ["W", 0.8253, 0.9355, 0.0661], ["Se", 0.491, 0.6024, 0.0009], ["Se", 0.4921, 0.6029, 0.1317], ["W", 0.6581, 0.102, 0.0665], ["Se", 0.3233, 0.7671, 0.0015], ["Se", 0.3252, 0.7698, 0.132], ["W", 0.8254, 0.4365, 0.0675], ["Se", 0.4926, 0.1017, 0.0005], ["Se", 0.4921, 0.1025, 0.1316], ["W", 0.9904, 0.7696, 0.0672], ["Se", 0.6604, 0.4362, 0.0011], ["Se", 0.6572, 0.4354, 0.1316], ["W", 0.9917, 0.2684, 0.0672], ["Se", 0.6578, 0.935, 0.0014], ["Se", 0.6583, 0.9353, 0.1315], ["O", 0.3488, 0.3571, 0.4808], ["O", 0.7001, 0.4435, 0.5679], ["O", 0.8521, 0.9733, 0.3598], ["O", 0.8277, 0.7791, 0.6258], ["O", 0.4182, 0.1081, 0.7299], ["O", 0.1828, 0.6388, 0.703], ["Sn", 0.3442, 0.4538, 0.7985], ["Ga", 0.6149, 0.6797, 0.7548], ["O", 0.0488, 0.844, 0.3334], ["O", 0.349, 0.2649, 0.6568], ["Ga", 0.632, 0.8978, 0.5024], ["O", 0.6683, 0.4054, 0.6868], ["O", 0.1382, 0.8399, 0.6332], ["O", 0.3749, 0.8039, 0.8429], ["Ga", 0.189, 0.2664, 0.2928], ["O", 0.9192, 0.5525, 0.7361], ["Sn", 0.0083, 0.8627, 0.5848], ["O", 0.3034, 0.2739, 0.7805], ["O", 0.1261, 0.5997, 0.5921], ["O", 0.5882, 0.9187, 0.3628], ["O", 0.913, 0.2838, 0.4127], ["O", 0.504, 0.2452, 0.4577], ["O", 0.908, 0.6023, 0.6418], ["O", 0.1566, 0.1363, 0.5099], ["O", 0.3962, 0.9759, 0.4397], ["O", 0.3697, 0.2587, 0.3762], ["Ga", 0.1438, 0.198, 0.6468], ["O", 0.7821, 0.5449, 0.4648], ["Sn", 0.4146, 0.553, 0.4659], ["Sn", 0.9039, 0.5049, 0.5752], ["O", 0.4468, 0.2853, 0.5567], ["O", 0.8352, 0.009, 0.887], ["Ga", 0.4297, 0.9341, 0.3689], ["O", 0.0837, 0.643, 0.812], ["Sn", 0.0896, 0.7056, 0.3688], ["O", 0.3648, 0.6115, 0.6168], ["O", 0.6361, 0.6551, 0.3485], ["O", 0.4502, 0.0809, 0.3338], ["Sn", 0.5924, 0.4203, 0.4998], ["Sn", 0.5547, 0.6565, 0.5972], ["Sn", 0.7693, 0.1066, 0.375], ["O", 0.3982, 0.8683, 0.6374], ["O", 0.1224, 0.5572, 0.41], ["O", 0.7686, 0.6808, 0.7335], ["O", 0.9766, 0.8711, 0.2277], ["Ga", 0.5251, 0.8916, 0.8057], ["Sn", 0.7879, 0.2111, 0.8163], ["O", 0.2729, 0.7674, 0.5064], ["Sn", 0.5112, 0.0421, 0.6872], ["O", 0.121, 0.0965, 0.3271], ["Sn", 0.1131, 0.387, 0.3859], ["O", 0.0565, 0.2748, 0.6783], ["Sn", 0.2356, 0.6197, 0.854], ["O", 0.917, 0.336, 0.7511], ["O", 0.7202, 0.2564, 0.5096], ["O", 0.0721, 0.7404, 0.4474], ["Ga", 0.2878, 0.2803, 0.5456], ["O", 0.9629, 0.6909, 0.5434], ["O", 0.7566, 0.0603, 0.6359], ["O", 0.2068, 0.939, 0.5415], ["O", 0.4279, 0.6041, 0.7395], ["O", 0.9035, 0.5675, 0.3549], ["O", 0.9428, 0.8884, 0.8007], ["O", 0.0523, 0.8145, 0.7314], ["O", 0.1653, 0.1626, 0.2327], ["O", 0.9014, 0.3248, 0.8735], ["O", 0.147, 0.9912, 0.4261], ["O", 0.8629, 0.97, 0.7013], ["Ga", 0.8237, 0.9449, 0.8219], ["Sn", 0.6826, 0.8206, 0.3941], ["O", 0.1982, 0.333, 0.5894], ["O", 0.8477, 0.777, 0.4157], ["Ga", 0.0647, 0.5181, 0.7578], ["Ga", 0.0621, 0.6983, 0.6827], ["O", 0.6652, 0.8406, 0.5656], ["Ga", 0.2079, 0.4973, 0.5792], ["O", 0.8597, 0.3344, 0.6115], ["Ga", 0.5591, 0.1173, 0.4725], ["Ga", 0.9802, 0.0703, 0.5288], ["Sn", 0.7514, 0.575, 0.3872], ["O", 0.9224, 0.8856, 0.517], ["O", 0.5222, 0.3173, 0.8869], ["O", 0.328, 0.4979, 0.3935], ["O", 0.1179, 0.572, 0.9145], ["Sn", 0.2554, 0.8118, 0.5805], ["Sn", 0.4631, 0.4573, 0.3525], ["O", 0.8869, 0.1618, 0.5296], ["Sn", 0.6464, 0.4441, 0.8361], ["Sn", 0.7228, 0.1617, 0.5784], ["O", 0.1796, 0.4788, 0.7931], ["Sn", 0.5401, 0.3315, 0.6256], ["O", 0.6174, 0.4059, 0.3494], ["O", 0.815, 0.61, 0.85], ["O", 0.5604, 0.5158, 0.4312], ["Ga", 0.7644, 0.9013, 0.6393], ["O", 0.5378, 0.7509, 0.4554], ["O", 0.3044, 0.9962, 0.2482], ["Sn", 0.1363, 0.9806, 0.2707], ["O", 0.7511, 0.9838, 0.4482], ["O", 0.9826, 0.4628, 0.5089], ["Sn", 0.8772, 0.1582, 0.7061], ["O", 0.6484, 0.8236, 0.7982], ["O", 0.3558, 0.5377, 0.8664], ["O", 0.0868, 0.3412, 0.3123], ["Ga", 0.7583, 0.6054, 0.6685], ["O", 0.5615, 0.1589, 0.6212], ["O", 0.4794, 0.8841, 0.7334], ["Ga", 0.0046, 0.9551, 0.3749], ["O", 0.7997, 0.1833, 0.3053], ["Sn", 0.942, 0.6974, 0.7919], ["Ga", 0.8835, 0.2888, 0.4818], ["O", 0.6456, 0.1662, 0.4074], ["O", 0.0248, 0.0487, 0.6005], ["O", 0.5836, 0.5301, 0.6389], ["O", 0.14, 0.0829, 0.7022], ["Ga", 0.5254, 0.2274, 0.3764], ["O", 0.87, 0.105, 0.7846], ["O", 0.5934, 0.7668, 0.6666], ["O", 0.6993, 0.1653, 0.7178], ["Ga", 0.3181, 0.1873, 0.7242], ["Ga", 0.7731, 0.3653, 0.7267], ["O", 0.3637, 0.4033, 0.2876], ["O", 0.7073, 0.3352, 0.7966], ["O", 0.2489, 0.5249, 0.5067], ["O", 0.5511, 0.52, 0.7974], ["O", 0.5303, 0.5588, 0.5303], ["Ga", 0.9107, 0.7328, 0.4791], ["Sn", 0.3886, 0.7149, 0.6874], ["O", 0.5691, 0.0076, 0.5288], ["O", 0.6155, 0.0576, 0.8344], ["Ga", 0.1409, 0.6023, 0.4801], ["O", 0.0983, 0.224, 0.4182], ["Ga", 0.2278, 0.9041, 0.471], ["Ga", 0.9939, 0.9405, 0.731], ["O", 0.2762, 0.7819, 0.3493], ["Sn", 0.2443, 0.1907, 0.4355], ["H", 0.2424, 0.2058, 0.2093], ["H", 0.3693, 0.0335, 0.2781], ["H", 0.8964, 0.2419, 0.2997], ["H", 0.9097, 0.7964, 0.248], ["H", 0.4902, 0.2263, 0.874], ["H", 0.7493, 0.9709, 0.9048], ["H", 0.0267, 0.5143, 0.9014], ["H", 0.9259, 0.2706, 0.895]]}, "definitions": "The barrier for holes is the channel's valence edge less the insulator's, and that for electrons is the insulator's conduction edge less the channel's. By our own rule, the glass's valence edge passes over one filled level for every 20 anions, which in oxides usually puts it 0.2 to 0.7 eV under the highest, and with nitrogen can put it further. Its conduction edge passes over up to as many empty levels that are spread over fewer than ten atoms.", "run_times": ["r²SCAN and HSE06 on the channel in our DFT code, 2 runs (3 to 12 atoms): 24 to 45 s each on 16 vCPUs (AMD EPYC, Intel Xeon).", "melt, quench and vibrations of the glass with PET-MAD, 6 runs (121 atoms): 1,995 to 3,324 s each on 4 vCPUs (AMD EPYC).", "r²SCAN relaxation of the glass in our DFT code, 6 runs (121 atoms): 168 to 764 s each on 16 vCPUs (AMD EPYC, Intel Xeon).", "levels of the glass in our DFT code, once with HSE06 and twice with dielectric-dependent PBE0, 6 runs (121 atoms): 390 to 684 s each on 16 vCPUs (AMD EPYC, Intel Xeon).", "melt and quench of the film with PET-MAD, 16 runs (144 atoms): 1,866 to 4,532 s each on 4 vCPUs (AMD EPYC).", "relaxation of the sheet on the film with PET-MAD and D3, 16 runs (180 atoms): 443 to 1,261 s each on 4 vCPUs (AMD EPYC).", "r²SCAN+rVV10 relaxation of the stack in our DFT code, 16 runs (180 atoms): 93 to 167 s each on 16 vCPUs (AMD EPYC, Intel Xeon)."]}